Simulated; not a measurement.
{"material": "amorphous SiO₂/largely crystalline HfO₂ with an oxide layer of 75% Pr and 25% Gd", "family": "dipole layers between amorphous silica and largely crystalline hafnia", "design": {"dopant": "Pr", "codopant": "Gd", "share": 25}, "added_cations_1e14_per_cm2": {"Gd": 1.81, "Pr": 5.44}, "method": "Learned potentials made this structure. NEP89 quenched the two films, and PET-MAD relaxed them, and then, with every mass set to 25 u, melted the middle of the stack at 5000 K, held it at 3200 K for 4.5 ps, cooled it to 1400 K in 9 ps and then to 100 K, and relaxed it. r²SCAN in VASP at 420 eV (PAW, Γ point, dipole correction) then relaxed it for up to 12 steps, towards 0.12 eV/Å. Atoms tagged 0 stayed where the potentials put them, and those tagged 2 moved as one body. A threshold shift is the vacuum step of a blank, which is the same stack with a layer of HfO₂, less this stack's. The learned potential is poor for open 4f shells, so it melted Y in place of Gd, and only the DFT relaxation tells the two apart. There Gd is trivalent, with its 4f electrons held in the core, so their levels are left out of the gap. The learned potential is poor for open 4f shells, so it melted La in place of Pr, and only the DFT relaxation tells the two apart. There Pr is trivalent, with its 4f electrons held in the core, so their levels are left out of the gap. Our DFT code has no PAW file of Eu, Gd or Yb with 4f in the core, so VASP calculated these cells. The undoped ones are our DFT code's.", "check_against_measurements": "This method missed its check: for six elements, differences between mean shifts were 0.32 V off, where 0.25 was allowed and predicting no change gives 0.44. That supports a large change's direction, and not its size. The other quantities are unchecked. Measured with Gd alone, in other stacks: about −0.35 V from a cap of unknown dose, though +0.11 V without the gate's silicon overlayer (Caraveo-Frescas et al., Applied Physics Letters, 2012). No measured shift was compared for Pr.", "limits": "There is no silicon channel, gate metal or fixed charge, and the layer was put at the interface by hand. The potentials have no explicit long-range electrostatics. PET-MAD's energies favour large dipoles more than r²SCAN's do, so it probably exaggerates differences between layers. The slab's free faces can set its gap. The melt's height is fixed by an assumed volume for each oxide, which the added thickness mostly repeats.", "note": "This is one small glass. Its step scatters from glass to glass by 0.6 to 1.2 V, depending on the layer, so only the mean of many is a prediction. A state's shares are of its weight inside VASP's PAW spheres, and another division would give other shares.", "caution": "Some of these results are doubtful; see the notes after them.", "zero_of_the_shifts": "The blank only adds HfO₂ to HfO₂, which should shift nothing, yet its vacuum step lies 0.26 ± 0.05 V from that of the stack with no layer, for an unknown cause. So the zero of these shifts is unsure by about that much, and those from the blank were mostly more negative than the measured ones.", "threshold_shift_of_all_cells_V": {"mean": -0.551, "standard_error": 0.065, "cells": 128, "mean_from_the_stack_with_no_layer": -0.287}, "r2SCAN": {"vacuum_step_hafnia_less_silica_eV": -1.391, "slab_gap_eV": 4.21, "highest_filled_state_shares": {"O": 0.97, "Si": 0.0, "Hf": 0.01, "Pr": 0.02, "Gd": 0.0}, "lowest_empty_state_shares": {"O": 0.14, "Si": 0.0, "Hf": 0.86, "Pr": 0.0, "Gd": 0.0}, "threshold_shift_V": -0.464, "largest_force_left_eV_per_angstrom": 0.191, "dopants": {"Gd": {"effective_coordination_number": 5.5, "oxygen_bond_angstrom": 2.308, "share_of_its_oxygens_on_Si": 0.4, "share_of_its_oxygens_on_Hf": 0.5}, "Pr": {"effective_coordination_number": 5.86, "oxygen_bond_angstrom": 2.438, "share_of_its_oxygens_on_Si": 0.42, "share_of_its_oxygens_on_Hf": 0.54}}, "Si_O_Si_bridges": 43, "oxygens_on_one_Si": 10, "O_O_bonds": 0}, "structure_from_the_learned_potentials": {"cell_angstrom": [10.5, 10.5, 29.0], "elements": "O O O O O O O O O O Si O O Si O Si O Si Si Si O O Si O Si Si O O O O O O O O O Si Si Si Si O O O O Si Si Si Si O O O O O O Si O Si Si Si O Si Si O O O Si O O O O O O O Hf O O Hf O O O Hf Hf O Hf O Hf Hf Hf Hf O Hf O O Hf O O O Hf Hf Hf O O O O O O O O O O O O Hf Hf O Hf Hf O O O Hf O O Hf O O O O O Hf O O O O O O Hf O O Hf O O O O Hf Pr O Pr Pr O O O O O Pr O O Gd Pr O O O O Gd Pr", "tags": "00000010100110011001011100111000000101111111001101010010101110101011111111121122221111221121212211222221111222121122121111112121212212212211222211111111111111111111", "positions_angstrom": [[5.554, 1.892, 6.04], [6.562, 4.452, 5.532], [10.26, 9.547, 7.477], [0.335, 1.472, 8.596], [4.855, 10.169, 7.404], [3.696, 0.195, 5.064], [9.596, 2.609, 11.345], [0.95, 10.071, 5.151], [3.271, 8.68, 10.296], [6.982, 8.707, 7.505], [5.445, 3.518, 6.334], [4.967, 4.823, 12.656], [7.102, 1.741, 10.284], [2.313, 3.588, 5.968], [0.058, 5.784, 7.743], [3.564, 7.254, 9.516], [2.908, 9.583, 12.895], [0.138, 5.9, 6.128], [1.889, 1.726, 8.2], [5.647, 8.228, 13.493], [4.656, 7.613, 8.31], [2.286, 6.734, 8.685], [1.586, 8.936, 13.62], [8.162, 3.92, 9.447], [2.177, 0.62, 5.524], [10.296, 10.442, 8.806], [6.163, 9.734, 14.067], [4.3, 0.561, 11.253], [7.441, 10.233, 11.734], [8.821, 9.131, 5.447], [3.919, 3.954, 5.876], [5.776, 3.847, 7.924], [0.394, 7.495, 5.779], [2.238, 0.575, 7.132], [6.264, 9.827, 5.264], [7.349, 0.144, 10.168], [7.304, 8.705, 5.892], [3.534, 1.995, 10.897], [0.91, 5.968, 9.102], [9.494, 6.756, 13.74], [8.703, 10.482, 9.292], [6.132, 5.323, 10.026], [3.862, 6.088, 10.622], [4.9, 4.852, 11.025], [7.601, 5.665, 5.974], [6.919, 4.729, 8.728], [7.503, 10.449, 13.314], [5.092, 8.575, 12.032], [7.612, 5.646, 7.597], [4.471, 3.31, 10.625], [9.173, 5.46, 5.528], [0.813, 8.364, 12.288], [2.057, 3.175, 7.515], [10.387, 9.056, 5.935], [0.427, 9.694, 10.107], [5.102, 0.3, 5.92], [8.601, 7.918, 13.121], [5.566, 8.991, 8.27], [0.937, 4.737, 10.092], [3.862, 9.527, 11.575], [8.094, 2.94, 10.789], [7.103, 7.134, 5.437], [7.062, 7.407, 13.339], [1.957, 2.213, 5.102], [10.452, 8.389, 10.944], [1.336, 4.87, 5.618], [6.116, 9.718, 9.624], [8.94, 8.08, 11.519], [2.555, 2.277, 12.128], [0.095, 7.078, 10.03], [2.799, 1.627, 9.502], [7.59, 1.417, 13.876], [4.933, 3.307, 17.272], [1.348, 1.941, 20.346], [8.363, 6.928, 20.197], [1.364, 7.23, 22.404], [6.973, 9.497, 18.865], [8.36, 4.421, 19.703], [8.364, 5.864, 23.88], [10.114, 4.564, 23.508], [4.866, 1.98, 22.407], [4.866, 5.861, 23.876], [10.115, 5.425, 19.669], [8.381, 1.458, 20.138], [1.309, 3.395, 17.333], [8.384, 8.056, 18.497], [6.612, 9.813, 23.506], [6.617, 4.568, 23.507], [0.819, 10.21, 14.325], [6.462, 0.723, 19.778], [6.612, 8.341, 22.114], [6.582, 4.411, 17.769], [1.363, 1.979, 22.408], [4.597, 4.615, 19.226], [1.363, 8.67, 23.929], [8.362, 0.611, 23.883], [4.982, 8.389, 18.615], [10.278, 0.703, 19.793], [10.112, 9.815, 23.507], [3.115, 3.09, 22.122], [10.114, 3.091, 22.12], [8.361, 8.67, 23.926], [4.867, 3.421, 23.933], [4.895, 6.988, 20.306], [0.035, 1.549, 17.985], [8.59, 0.485, 16.383], [6.52, 6.943, 18.329], [4.86, 0.611, 23.879], [10.114, 8.34, 22.117], [3.114, 8.342, 22.117], [3.088, 7.446, 18.434], [8.363, 7.229, 22.401], [3.107, 5.83, 19.803], [5.511, 2.149, 15.697], [4.863, 7.229, 22.402], [3.115, 4.564, 23.509], [0.736, 2.174, 15.678], [1.365, 5.86, 23.877], [4.663, 4.659, 15.799], [6.561, 5.421, 19.67], [1.308, 7.001, 20.319], [7.523, 3.832, 12.019], [1.218, 8.382, 18.716], [5.258, 8.917, 16.782], [8.365, 3.422, 23.933], [10.233, 6.913, 18.305], [10.111, 5.812, 21.921], [1.761, 10.138, 19.42], [8.364, 1.978, 22.408], [4.89, 1.958, 20.346], [1.363, 3.418, 23.936], [3.106, 0.563, 21.922], [1.84, 4.877, 16.177], [3.114, 5.814, 21.922], [10.11, 0.562, 21.923], [3.127, 1.141, 19.712], [4.864, 8.669, 23.93], [6.611, 0.563, 21.922], [0.022, 0.304, 16.21], [6.301, 1.693, 18.044], [1.361, 0.61, 23.881], [6.616, 5.813, 21.919], [6.617, 3.092, 22.119], [3.112, 9.816, 23.507], [6.504, 6.279, 15.955], [10.077, 4.404, 17.642], [3.074, 5.514, 14.191], [0.649, 2.14, 13.152], [7.735, 4.368, 15.279], [8.404, 7.579, 16.544], [8.699, 9.414, 13.784], [9.807, 9.348, 19.237], [4.542, 10.14, 19.45], [10.476, 6.52, 15.864], [4.775, 7.306, 14.441], [0.727, 9.036, 16.882], [6.45, 3.369, 13.898], [8.34, 2.994, 17.266], [0.885, 4.446, 13.346], [1.78, 7.613, 14.533], [3.124, 2.37, 17.983], [1.548, 4.6, 19.246], [6.386, 0.197, 16.241], [9.944, 5.122, 11.792]]}, "structure_after_r2SCAN": {"cell_angstrom": [10.5, 10.5, 29.0], "elements": "O O O O O O O O O O Si O O Si O Si O Si Si Si O O Si O Si Si O O O O O O O O O Si Si Si Si O O O O Si Si Si Si O O O O O O Si O Si Si Si O Si Si O O O Si O O O O O O O Hf O O Hf O O O Hf Hf O Hf O Hf Hf Hf Hf O Hf O O Hf O O O Hf Hf Hf O O O O O O O O O O O O Hf Hf O Hf Hf O O O Hf O O Hf O O O O O Hf O O O O O O Hf O O Hf O O O O Hf Pr O Pr Pr O O O O O Pr O O Gd Pr O O O O Gd Pr", "tags": "00000010100110011001011100111000000101111111001101010010101110101011111111121122221111221121212211222221111222121122121111112121212212212211222211111111111111111111", "positions_angstrom": [[5.554, 1.892, 6.04], [6.562, 4.452, 5.532], [10.26, 9.547, 7.477], [0.335, 1.472, 8.596], [4.855, 10.169, 7.404], [3.696, 0.195, 5.064], [9.649, 2.589, 11.299], [0.95, 10.071, 5.151], [3.246, 8.68, 10.243], [6.982, 8.707, 7.505], [5.445, 3.518, 6.334], [4.993, 4.79, 12.568], [7.115, 1.762, 10.272], [2.313, 3.588, 5.968], [0.058, 5.784, 7.743], [3.553, 7.248, 9.486], [3.0, 9.52, 12.844], [0.138, 5.9, 6.128], [1.889, 1.726, 8.2], [5.677, 8.231, 13.358], [4.656, 7.613, 8.31], [2.296, 6.701, 8.648], [1.636, 8.919, 13.528], [8.179, 3.916, 9.412], [2.177, 0.62, 5.524], [10.296, 10.442, 8.806], [6.171, 9.739, 13.896], [4.345, 0.551, 11.182], [7.536, 10.234, 11.648], [8.821, 9.131, 5.447], [3.919, 3.954, 5.876], [5.776, 3.847, 7.924], [0.394, 7.495, 5.779], [2.238, 0.575, 7.132], [6.264, 9.827, 5.264], [7.36, 0.166, 10.107], [7.304, 8.705, 5.892], [3.608, 2.005, 10.852], [0.936, 5.924, 9.083], [9.518, 6.729, 13.559], [8.704, 10.508, 9.236], [6.152, 5.363, 10.007], [3.855, 6.082, 10.592], [4.904, 4.848, 10.949], [7.601, 5.665, 5.974], [6.919, 4.729, 8.728], [7.538, 10.448, 13.212], [5.15, 8.54, 11.878], [7.612, 5.646, 7.597], [4.527, 3.313, 10.494], [9.173, 5.46, 5.528], [0.865, 8.335, 12.21], [2.057, 3.175, 7.515], [10.387, 9.056, 5.935], [0.444, 9.678, 10.074], [5.102, 0.3, 5.92], [8.632, 7.929, 13.023], [5.566, 8.991, 8.27], [0.981, 4.695, 10.073], [3.906, 9.516, 11.493], [8.146, 2.937, 10.754], [7.103, 7.134, 5.437], [7.098, 7.407, 13.254], [1.957, 2.213, 5.102], [10.485, 8.36, 10.885], [1.336, 4.87, 5.618], [6.122, 9.739, 9.602], [8.957, 8.101, 11.425], [2.749, 2.351, 12.151], [0.115, 7.026, 10.012], [2.776, 1.622, 9.518], [7.585, 1.392, 13.836], [5.125, 3.362, 17.072], [1.581, 2.025, 20.059], [8.654, 7.024, 19.904], [1.606, 7.322, 22.094], [7.201, 9.574, 18.564], [8.59, 4.533, 19.396], [8.605, 5.956, 23.57], [10.356, 4.657, 23.199], [5.108, 2.073, 22.097], [5.108, 5.953, 23.566], [10.354, 5.556, 19.373], [8.613, 1.526, 19.844], [1.54, 3.406, 17.185], [8.634, 8.126, 18.188], [6.854, 9.905, 23.196], [6.858, 4.66, 23.197], [0.868, 10.259, 14.115], [6.7, 0.791, 19.489], [6.854, 8.433, 21.804], [6.751, 4.498, 17.54], [1.605, 2.071, 22.098], [4.789, 4.712, 18.974], [1.604, 8.762, 23.619], [8.603, 0.704, 23.574], [5.232, 8.443, 18.338], [10.523, 0.748, 19.524], [10.353, 9.907, 23.197], [3.356, 3.182, 21.813], [10.356, 3.183, 21.811], [8.602, 8.762, 23.616], [5.109, 3.513, 23.624], [5.13, 7.081, 20.017], [0.268, 1.672, 17.77], [8.789, 0.656, 16.242], [6.776, 7.011, 18.087], [5.102, 0.704, 23.569], [10.356, 8.432, 21.807], [3.355, 8.434, 21.807], [3.329, 7.542, 18.164], [8.605, 7.321, 22.092], [3.315, 5.94, 19.516], [5.526, 2.121, 15.542], [5.104, 7.321, 22.092], [3.357, 4.657, 23.199], [0.962, 2.248, 15.469], [1.606, 5.952, 23.568], [4.957, 4.644, 15.512], [6.776, 5.497, 19.388], [1.54, 7.097, 20.032], [7.626, 3.884, 11.965], [1.46, 8.478, 18.402], [5.579, 8.808, 16.494], [8.606, 3.514, 23.624], [10.511, 7.01, 17.973], [10.353, 5.904, 21.612], [1.958, 10.176, 19.285], [8.606, 2.07, 22.099], [5.118, 2.0, 20.068], [1.605, 3.511, 23.627], [3.348, 0.655, 21.613], [2.145, 4.837, 16.03], [3.356, 5.906, 21.613], [10.351, 0.655, 21.614], [3.347, 1.174, 19.468], [5.105, 8.761, 23.62], [6.853, 0.655, 21.613], [0.214, 0.424, 15.994], [6.534, 1.833, 17.82], [1.602, 0.702, 23.571], [6.857, 5.905, 21.609], [6.858, 3.184, 21.81], [3.354, 9.908, 23.197], [6.653, 6.364, 15.776], [10.332, 4.485, 17.397], [3.213, 5.539, 14.061], [0.774, 2.222, 13.046], [7.99, 4.404, 15.15], [8.647, 7.575, 16.28], [8.718, 9.409, 13.72], [10.022, 9.432, 18.899], [4.772, 10.242, 19.043], [10.544, 6.195, 15.563], [4.814, 7.296, 14.298], [1.107, 9.32, 16.678], [6.493, 3.435, 13.863], [8.557, 3.076, 17.123], [0.86, 4.536, 13.366], [1.801, 7.587, 14.445], [3.34, 2.427, 17.782], [1.769, 4.698, 19.02], [6.591, 0.253, 16.037], [9.918, 5.126, 11.724]]}, "notes_on_the_results": {"known_limit": "Where our DFT code holds a lanthanide's 4f shell in the core, it uses pslibrary's PAW files with an added f projector. That projector was set by agreement with VASP, so a repeat in VASP isn't wholly independent. "}, "run_times": ["melt and quench of 2 cells with the learned potential PET-MAD, 64 runs (164 atoms): 1,934 to 5,823 s each on 4 vCPUs (AMD EPYC, Intel Xeon).", "r²SCAN relaxation in VASP, 128 runs (164 atoms): 898 to 4,539 s each on 16 vCPUs (AMD EPYC, Intel Xeon).", "HSE06 single point in VASP, 4 runs (164 atoms): 1,324 to 2,390 s each on 16 vCPUs (AMD EPYC, Intel Xeon)."]}